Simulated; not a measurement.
{"formula": "Ag2InF6", "space_group": "P4_2/mnm", "property": "lattice thermal conductivity", "of": {"temperature_K": 600}, "method": {"name": "the phonons' Boltzmann equation by relaxation times, with three-phonon and isotope scattering but none by electrons or spins, and wave-like tunnelling between branches, on forces from r²SCAN", "program": "The DFT code and phono3py 4.13, with our own scripts for the force constants", "known_error": "In our tests near 300 K, some in PBEsol, crystals that were too anharmonic for this method or had imaginary modes came out at 0.3 to 4 times the measured value."}, "notes": ["The crystal is taken as perfectly ordered, and any mixing of its elements on one kind of site, as in a solid solution, would usually lower the conductivity, and greatly if their masses differ widely.", "An element's sites are numbered in the order in which the structure lists them.", "The supercells' electrons are smeared by 0.2 eV, which weakens any anomaly that comes from the Fermi surface.", "The remaining notes are on the crystal's structure and ground state.", "Without a U, r²SCAN can turn an insulating oxide or halide with moments into a metal.", "r²SCAN can give a metal moments that are too large, or that the real one lacks, and can choose the wrong order."], "caution": "Some of these results are doubtful; see the notes after them.", "values": {"conductivity_W_per_m_K": null}, "structure": {"cell": {"a": 5.043, "c": 10.711}, "sites": [["Ag", "4e", 0, 0, 0.3343], ["In", "2a", 0, 0, 0], ["F", "4f", 0.2874, 0.2874, 0], ["F", "8j", 0.308, 0.308, 0.3498]], "relaxed_in": "r²SCAN", "starting_structure": "a calculated one from the Alexandria database"}, "ground_state": {"method": "r²SCAN", "program": "dft", "energy_above_hull_meV_per_atom": 27, "magnetic_order": "ferromagnetic"}, "notes_on_the_results": {"notes": ["The conductivity isn't settled, since the fitted force constants give imaginary phonons, among them one of 19i cm⁻¹ at Γ, moving the atoms mostly perpendicular to c, with 100% of its kinetic energy on F (55% on F2 and 45% on F1), so the crystal may be unstable at 0 K in this method, though the error from the fit or the k-points can be as large in a soft mode.", "With the imaginary modes simply left out, phono3py gives 0.83 W/(m K) at 600 K, as a mean over directions, with principal values from 0.83 to 0.84. That is by relaxation times and tunnelling, and without four-phonon scattering. It may be far off, and counts as no value. In our test in DFT, five real crystals with modes of up to 110i cm⁻¹ came out at 0.3 to 1.9 times their measured conductivities.", "The forces are those of the ferromagnetic state that was calculated, at 0 K. Heat that the spins carry is left out, and so is their scattering of phonons. That scattering would lower the lattice's part, above all where the spins are disordered. In r²SCAN the crystal has no gap, or one of under 0.1 eV. Heat that electrons carry, which is most of a good metal's, is left out, and so is their scattering of phonons. In our test, InAs, InSb and black phosphorus, whose calculated gaps are under 0.1 eV, came within 13% of their measured conductivities. Cu, TiC and θ-TaN came within 15% of the lattice's part in published calculations that have that scattering, but W was 4 times as high. Al was about 2 to 3.5 times as high as published even without it. TiN, HfN, TaC and NbC, which were checked for their high values, were 4 to 9 times as high as published lattice parts.", "Its harmonic spectrum, by frozen waves, has a mode of 13i cm⁻¹ at Γ, so the crystal may distort at 0 K, and all of this is for the undistorted structure. r²SCAN can invent an imaginary mode in a magnetic metal: in our test it gave a stable ferromagnet (hcp Co) a large one, in two programs. In those waves only one wavevector has an imaginary mode, as in that test, so it may well be invented, and the same error may be in the other modes."]}, "run_times": {"this_property": ["Drawing of randomly displaced supercells: 1 s on 4 vCPUs (Intel Xeon).", "r²SCAN single point, 70 runs (spin-polarised): from 41 s (54 atoms, 24 k-points) to 2.4 min (90 atoms, 3×3×3 k-mesh) on 16 vCPUs, summing to 1.7 h.", "phono3py, harmonic phonons, after a fit of force constants to given forces (18 atoms, 405 q-points): 25 s on 16 vCPUs (AMD EPYC).", "phono3py, phonon Boltzmann transport by relaxation times with three-phonon scattering, after a fit of force constants to given forces (18 atoms, 405 q-points): 69 s on 16 vCPUs (AMD EPYC).", "Together these used 28 vCPU-hours."]}}